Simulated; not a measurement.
{"formula": "GaAlCl4", "space_group": "Pnna", "property": "orbital make-up of the electronic states", "method": {"name": "r²SCAN+rVV10, with Löwdin's projections of the states", "program": "our DFT code", "known_error": "In our tests on 61 crystals, our DFT code and VASP agreed within 0.05 eV on a centre and 1 point on a share nine times in ten, but another choice of orbitals often changes a share by 10 to 60% of itself, and typically moves a centre by 0.1 eV, or by 0.3 for an early metal's d and 0.7 for a metal's p."}, "notes": ["Our DFT code projects the states on free atoms' orbitals, made orthogonal by Löwdin's method, and our own script averages over energy, so counts and shares are approximate.", "A shell's centre is the mean energy of the middle 80% of its filled states, over all its element's atoms, and its marks are the means around their 10% and 90% points. Its count includes its share of the bonds, so a formally empty shell has one too.", "Energies are from the valence-band top, and states are counted down to −17 eV. A shell may have gaps between its marks, so its centre is a mean and needn't be a level. Weight in a distant band can pull a mark far out, and the centre too.", "The shares of the highest filled and the lowest empty state are means over any states that are degenerate with them. Those within 0.3 eV can differ, since a flatter band nearby can outweigh that state.", "The rest of the states lies in shells that aren't named, such as most elements' outer s, or in no orbital, as between the atoms.", "The remaining notes are on the crystal's structure and ground state.", "The gap of a halide in r²SCAN+rVV10 is typically 25 to 35% too narrow, by our tests."], "caution": "The crystal's structure or ground state is in some doubt; see the notes after the results.", "structure": {"cell": {"a": 7.114, "b": 9.4, "c": 9.388}, "sites": [["Ga", "4d", 0.1673, 0.25, 0.25], ["Al", "4c", 0.25, 0, 0.6826], ["Cl", "8e", 0.0093, 0.0443, 0.8138], ["Cl", "8e", 0.1686, 0.6786, 0.9466]], "relaxed_in": "r²SCAN+rVV10", "starting_structure": "a calculated one from the Alexandria database"}, "values": {"filled_shells": {"Ga 4s": {"electrons_per_atom": 2.0, "centre_eV": -2.05, "lower_mark_eV": -4.5, "upper_mark_eV": -0.1}, "Ga 4p": {"electrons_per_atom": 0.7, "centre_eV": null, "lower_mark_eV": null, "upper_mark_eV": -1.6}, "Al 3p": {"electrons_per_atom": 1.5, "centre_eV": null, "lower_mark_eV": null, "upper_mark_eV": -2.7}, "Cl 3p": {"electrons_per_atom": 5.4, "centre_eV": -2.24, "lower_mark_eV": -4.2, "upper_mark_eV": -1.0}}, "shares_within_0.3_eV_of_the_valence_band_top_percent": {"Cl 3p": 50, "Ga 4s": 47, "Al 3p": 1, "Ga 4p": 1, "the rest": 2}, "shares_within_0.3_eV_of_the_conduction_band_bottom_percent": {"Ga 4p": 76, "Cl 3p": 5, "Al 3p": 4, "the rest": 15}, "shares_of_the_highest_filled_state_percent": {"Ga 4s": 51, "Cl 3p": 45, "Al 3p": 1, "Ga 4p": 1, "the rest": 2}, "shares_of_the_lowest_empty_state_percent": {"Ga 4p": 79, "Cl 3p": 3, "Al 3p": 2, "the rest": 16}}, "ground_state": {"method": "r²SCAN+rVV10", "program": "our DFT code", "energy_above_hull_meV_per_atom": 30, "magnetic_order": "none"}, "notes_on_the_results": {"notes": ["Part of Ga 4p lies far down, among the s bands, which pull its lower mark down to −14.7 eV, and can pull its centre too, which comes out at −4.53 eV, so neither is given as a value.", "Part of Al 3p lies far down, among the s bands, which pull its lower mark down to −14.6 eV, and can pull its centre too, which comes out at −7.95 eV, so neither is given as a value.", "The remaining notes are on the crystal's structure and ground state.", "The crystal's relaxation began in space group P2_1/c with 24 atoms in the primitive cell, and ended within 0.03 Å of the higher symmetry of space group Pnna.", "The crystal's strongest bonds, judged by their lengths, formed layers before its relaxation, and now form a three-dimensional network."]}, "run_times": {"this_property": ["Our DFT code, r²SCAN+rVV10 single point with density of states (24 atoms, 36 k-points, 288-point k-mesh for the density of states): 1.7 min on 16 vCPUs (Intel Xeon)."]}}